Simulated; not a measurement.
{"material": "amorphous SiO₂/largely crystalline HfO₂ with an oxide layer of 75% Ti and 25% Tb", "family": "dipole layers between amorphous silica and largely crystalline hafnia", "design": {"dopant": "Tb", "codopant": "Ti", "share": 75}, "added_cations_1e14_per_cm2": {"Tb": 1.81, "Ti": 5.44}, "method": "Learned potentials made this structure. NEP89 quenched the two films, and PET-MAD relaxed them, and then, with every mass set to 25 u, melted the middle of the stack at 5000 K, held it at 3200 K for 4.5 ps, cooled it to 1400 K in 9 ps and then to 100 K, and relaxed it. r²SCAN in our DFT code at 500 eV (PAW, Γ point, dipole correction) then relaxed it for up to 12 steps, towards 0.12 eV/Å. Atoms tagged 0 stayed where the potentials put them, and those tagged 2 moved as one body. The undoped stacks' and crystalline oxides' values were calculated beforehand in our DFT code, with the same PAW files. A threshold shift is the vacuum step of a blank, which is the same stack with a layer of HfO₂, less this stack's. The learned potential is poor for open 4f shells, so it melted Y in place of Tb, and only the DFT relaxation tells the two apart. There Tb is trivalent, with its 4f electrons held in the core, so their levels are left out of the gap.", "check_against_measurements": "This method missed its check: for six elements, differences between mean shifts were 0.32 V off, where 0.25 was allowed and predicting no change gives 0.44. That supports a large change's direction, and not its size. The other quantities are unchecked. No measured shift was compared for Tb. Measured with Ti alone, in other stacks: about +0.25 V for 1 nm of its oxide (Maeng et al., Applied Physics Letters 96, 082905, 2010).", "limits": "There is no silicon channel, gate metal or fixed charge, and the layer was put at the interface by hand. The potentials have no explicit long-range electrostatics. PET-MAD's energies favour large dipoles more than r²SCAN's do, so it probably exaggerates differences between layers. The slab's free faces can set its gap. The melt's height is fixed by an assumed volume for each oxide, which the added thickness mostly repeats.", "note": "This is one small glass. Its step scatters from glass to glass by 0.6 to 1.2 V, depending on the layer, so only the mean of many is a prediction. A state's shares are as our DFT code divides it among the atoms, and another division would give other shares.", "caution": "Some of these results are doubtful; see the notes after them.", "zero_of_the_shifts": "The blank only adds HfO₂ to HfO₂, which should shift nothing, yet its vacuum step lies 0.26 ± 0.05 V from that of the stack with no layer, for an unknown cause. So the zero of these shifts is unsure by about that much, and those from the blank were mostly more negative than the measured ones. This layer's mean shift is negative from the blank and positive from the stack with no layer, so the calculation doesn't show which way it moves a threshold.", "threshold_shift_of_all_cells_V": {"mean": -0.127, "standard_error": 0.06, "cells": 128, "mean_from_the_stack_with_no_layer": 0.138}, "r2SCAN": {"vacuum_step_hafnia_less_silica_eV": -0.796, "slab_gap_eV": 2.871, "highest_filled_state_shares": {"O": 0.94, "Si": 0.0, "Hf": 0.05, "Ti": 0.0, "Tb": 0.01}, "lowest_empty_state_shares": {"O": 0.23, "Si": 0.01, "Hf": 0.02, "Ti": 0.74, "Tb": 0.0}, "threshold_shift_V": -1.058, "largest_force_left_eV_per_angstrom": 0.093, "dopants": {"Tb": {"effective_coordination_number": 5.77, "oxygen_bond_angstrom": 2.29, "share_of_its_oxygens_on_Si": 0.17, "share_of_its_oxygens_on_Hf": 0.83}, "Ti": {"effective_coordination_number": 4.7, "oxygen_bond_angstrom": 1.895, "share_of_its_oxygens_on_Si": 0.41, "share_of_its_oxygens_on_Hf": 0.5}}, "Si_O_Si_bridges": 41, "oxygens_on_one_Si": 14, "O_O_bonds": 0}, "structure_from_the_learned_potentials": {"cell_angstrom": [10.5, 10.5, 29.0], "elements": "O O O O O O O O O O Si O O Si O Si O Si Si Si O O Si O Si Si O O O O O O O O O Si Si Si Si O O O O Si Si Si Si O O O O O O Si O Si Si Si O Si Si O O O Si O O O O O O O Hf O O Hf O O O Hf Hf O Hf O Hf Hf Hf Hf O Hf O O Hf O O O Hf Hf Hf O O O O O O O O O O O O Hf Hf O Hf Hf O O O Hf O O Hf O O O O O Hf O O O O O O Hf O O Hf O O O O Hf O O O Ti Tb O O O O Ti Ti O O Ti Ti O Tb O O O O O Ti", "tags": "00000010100110011001011100111000000101111111001101010010101110101011111111121122221111221121212211222221111222121122121111112121212212212211222211111111111111111111111", "positions_angstrom": [[5.554, 1.892, 6.227], [6.562, 4.452, 5.719], [10.26, 9.547, 7.664], [0.335, 1.472, 8.783], [4.855, 10.169, 7.591], [3.696, 0.195, 5.251], [9.44, 4.798, 11.774], [0.95, 10.071, 5.338], [9.955, 10.457, 12.159], [6.982, 8.707, 7.692], [5.445, 3.518, 6.521], [3.561, 4.257, 18.01], [4.697, 1.124, 11.394], [2.313, 3.588, 6.155], [0.058, 5.784, 7.93], [3.514, 7.076, 9.542], [3.581, 0.559, 15.583], [0.138, 5.9, 6.315], [1.889, 1.726, 8.387], [3.648, 4.893, 16.47], [4.656, 7.613, 8.496], [1.968, 7.135, 9.008], [2.051, 0.422, 16.181], [7.995, 3.801, 9.701], [2.177, 0.62, 5.711], [10.296, 10.442, 8.993], [3.748, 1.6, 17.929], [10.375, 4.188, 14.824], [8.84, 2.236, 11.6], [8.821, 9.131, 5.634], [3.919, 3.954, 6.063], [5.776, 3.847, 8.111], [0.394, 7.495, 5.966], [2.238, 0.575, 7.319], [6.264, 9.827, 5.451], [5.688, 10.317, 11.426], [7.304, 8.705, 6.079], [3.202, 1.695, 11.131], [0.698, 6.162, 9.354], [9.814, 7.262, 13.062], [8.882, 0.169, 9.772], [6.349, 5.75, 10.049], [1.422, 8.843, 12.626], [2.627, 4.778, 10.999], [7.601, 5.665, 6.161], [6.919, 4.729, 8.915], [8.711, 0.641, 11.337], [5.209, 9.443, 12.7], [7.612, 5.646, 7.784], [3.713, 5.502, 9.99], [9.173, 5.46, 5.715], [8.468, 6.154, 15.382], [2.057, 3.175, 7.702], [10.387, 9.056, 6.122], [0.836, 9.762, 10.072], [5.102, 0.3, 6.107], [6.444, 5.73, 11.665], [5.566, 8.991, 8.457], [1.234, 4.833, 10.144], [0.999, 10.077, 11.668], [8.325, 3.708, 11.302], [7.103, 7.134, 5.624], [7.727, 6.745, 12.06], [1.957, 2.213, 5.288], [9.377, 6.417, 11.755], [1.336, 4.87, 5.805], [5.747, 9.542, 9.984], [9.072, 1.186, 14.751], [3.065, 3.29, 11.463], [10.078, 6.867, 10.357], [2.957, 1.568, 9.55], [7.225, 0.228, 11.789], [6.646, 0.238, 19.581], [6.286, 1.565, 17.971], [3.002, 7.138, 18.302], [1.343, 7.183, 22.217], [8.17, 1.688, 19.938], [7.187, 9.523, 17.667], [8.343, 5.817, 23.693], [10.093, 4.518, 23.322], [4.846, 1.934, 22.22], [4.846, 5.814, 23.689], [8.114, 2.97, 18.184], [5.179, 6.235, 12.475], [10.192, 5.334, 19.606], [4.927, 7.741, 18.001], [6.591, 9.767, 23.319], [6.596, 4.521, 23.32], [6.181, 0.195, 15.408], [8.43, 8.134, 18.534], [6.592, 8.294, 21.927], [9.099, 1.266, 17.448], [1.342, 1.932, 22.221], [4.829, 4.303, 20.069], [1.342, 8.623, 23.742], [8.341, 0.565, 23.696], [3.03, 5.488, 19.66], [1.277, 8.24, 18.475], [10.091, 9.768, 23.32], [3.094, 3.044, 21.935], [10.094, 3.044, 21.934], [8.34, 8.624, 23.739], [4.847, 3.374, 23.746], [2.112, 5.235, 16.173], [9.929, 4.052, 17.614], [4.977, 6.921, 19.981], [6.348, 4.118, 18.102], [4.84, 0.565, 23.692], [10.093, 8.294, 21.93], [3.093, 8.295, 21.93], [1.426, 1.646, 20.025], [8.343, 7.182, 22.214], [2.944, 0.481, 19.55], [10.185, 6.685, 18.022], [4.842, 7.182, 22.215], [3.094, 4.518, 23.322], [10.039, 9.22, 17.988], [1.344, 5.813, 23.69], [6.813, 6.806, 18.031], [6.602, 5.508, 19.688], [1.235, 6.906, 20.095], [1.4, 4.412, 19.725], [0.173, 5.557, 16.147], [4.606, 3.952, 15.592], [8.344, 3.375, 23.746], [2.472, 5.764, 12.298], [10.09, 5.765, 21.734], [8.358, 6.845, 20.108], [8.343, 1.932, 22.221], [4.834, 9.774, 18.882], [1.343, 3.372, 23.749], [3.086, 0.516, 21.735], [8.228, 9.524, 19.963], [3.093, 5.767, 21.735], [10.089, 0.516, 21.736], [9.95, 2.568, 15.815], [4.843, 8.622, 23.743], [6.59, 0.516, 21.735], [8.106, 0.055, 16.0], [4.685, 6.188, 16.643], [1.34, 0.564, 23.694], [6.595, 5.766, 21.732], [6.596, 3.045, 21.932], [3.092, 9.77, 23.32], [2.195, 10.053, 17.6], [1.228, 1.783, 16.338], [4.848, 1.634, 20.134], [0.396, 8.678, 14.266], [10.105, 0.415, 19.483], [2.04, 0.828, 11.871], [6.956, 4.222, 12.078], [6.431, 7.793, 14.573], [1.508, 9.528, 19.922], [4.86, 2.948, 18.691], [5.092, 9.03, 14.524], [3.582, 7.986, 10.887], [7.906, 3.275, 16.178], [4.903, 0.317, 16.886], [8.181, 7.421, 14.211], [3.65, 7.957, 14.186], [6.516, 4.93, 15.956], [1.176, 10.014, 15.14], [4.681, 8.977, 16.442], [8.355, 4.357, 19.706], [0.703, 7.381, 15.379], [8.954, 8.951, 14.938], [3.579, 7.204, 12.542]]}, "structure_after_r2SCAN": {"cell_angstrom": [10.5, 10.5, 29.0], "elements": "O O O O O O O O O O Si O O Si O Si O Si Si Si O O Si O Si Si O O O O O O O O O Si Si Si Si O O O O Si Si Si Si O O O O O O Si O Si Si Si O Si Si O O O Si O O O O O O O Hf O O Hf O O O Hf Hf O Hf O Hf Hf Hf Hf O Hf O O Hf O O O Hf Hf Hf O O O O O O O O O O O O Hf Hf O Hf Hf O O O Hf O O Hf O O O O O Hf O O O O O O Hf O O Hf O O O O Hf O O O Ti Tb O O O O Ti Ti O O Ti Ti O Tb O O O O O Ti", "tags": "00000010100110011001011100111000000101111111001101010010101110101011111111121122221111221121212211222221111222121122121111112121212212212211222211111111111111111111111", "positions_angstrom": [[5.554, 1.892, 6.227], [6.562, 4.452, 5.719], [10.26, 9.547, 7.664], [0.335, 1.472, 8.783], [4.855, 10.169, 7.591], [3.696, 0.195, 5.251], [9.51, 4.682, 11.685], [0.95, 10.071, 5.338], [10.028, 10.387, 12.103], [6.982, 8.707, 7.692], [5.445, 3.518, 6.521], [3.711, 3.96, 17.77], [4.789, 1.154, 11.314], [2.313, 3.588, 6.155], [0.058, 5.784, 7.93], [3.547, 7.026, 9.53], [3.839, 0.157, 15.284], [0.138, 5.9, 6.315], [1.889, 1.726, 8.387], [3.774, 4.59, 16.226], [4.656, 7.613, 8.496], [2.016, 7.078, 8.971], [2.306, 0.181, 15.915], [7.97, 3.751, 9.678], [2.177, 0.62, 5.711], [10.296, 10.442, 8.993], [3.954, 1.281, 17.656], [10.461, 3.993, 14.597], [8.827, 2.156, 11.575], [8.821, 9.131, 5.634], [3.919, 3.954, 6.063], [5.776, 3.847, 8.111], [0.394, 7.495, 5.966], [2.238, 0.575, 7.319], [6.264, 9.827, 5.451], [5.731, 10.318, 11.38], [7.304, 8.705, 6.079], [3.253, 1.65, 11.114], [0.754, 6.114, 9.334], [9.986, 7.024, 13.076], [8.881, 0.122, 9.765], [6.385, 5.744, 10.062], [1.477, 8.687, 12.486], [2.674, 4.72, 10.986], [7.601, 5.665, 6.161], [6.919, 4.729, 8.915], [8.749, 0.556, 11.341], [5.128, 9.437, 12.582], [7.612, 5.646, 7.784], [3.762, 5.456, 9.985], [9.173, 5.46, 5.715], [8.462, 5.991, 15.224], [2.057, 3.175, 7.702], [10.387, 9.056, 6.122], [0.88, 9.748, 10.016], [5.102, 0.3, 6.107], [6.523, 5.702, 11.669], [5.566, 8.991, 8.457], [1.296, 4.78, 10.109], [1.068, 9.99, 11.62], [8.349, 3.632, 11.263], [7.103, 7.134, 5.624], [7.851, 6.674, 12.034], [1.957, 2.213, 5.288], [9.493, 6.294, 11.732], [1.336, 4.87, 5.805], [5.795, 9.541, 9.958], [9.287, 0.991, 14.543], [3.093, 3.237, 11.468], [10.157, 6.815, 10.352], [2.963, 1.559, 9.54], [7.274, 0.115, 11.818], [6.841, -0.055, 19.384], [6.478, 1.32, 17.795], [3.136, 6.82, 18.031], [1.505, 6.852, 21.969], [8.353, 1.384, 19.7], [7.389, 9.368, 17.459], [8.504, 5.486, 23.445], [10.255, 4.187, 23.074], [5.007, 1.603, 21.972], [5.007, 5.484, 23.441], [8.294, 2.693, 17.95], [5.269, 6.207, 12.489], [10.35, 5.054, 19.372], [5.042, 7.417, 17.764], [6.753, 9.436, 23.071], [6.757, 4.19, 23.072], [6.36, 0.124, 15.27], [8.57, 7.866, 18.295], [6.753, 7.963, 21.679], [9.36, 1.04, 17.216], [1.504, 1.601, 21.974], [4.992, 3.995, 19.834], [1.503, 8.292, 23.494], [8.502, 0.234, 23.449], [3.152, 5.19, 19.418], [1.417, 7.934, 18.13], [10.252, 9.438, 23.072], [3.256, 2.713, 21.688], [10.255, 2.713, 21.686], [8.502, 8.293, 23.491], [5.008, 3.043, 23.499], [2.233, 4.946, 15.951], [10.122, 3.805, 17.35], [5.099, 6.591, 19.738], [6.51, 3.853, 17.85], [5.001, 0.234, 23.444], [10.255, 7.963, 21.682], [3.254, 7.964, 21.682], [1.622, 1.329, 19.769], [8.504, 6.851, 21.967], [3.118, 0.151, 19.3], [10.291, 6.41, 17.794], [5.004, 6.852, 21.968], [3.256, 4.187, 23.074], [10.18, 8.946, 17.738], [1.505, 5.482, 23.442], [6.94, 6.584, 17.828], [6.768, 5.233, 19.438], [1.385, 6.594, 19.816], [1.541, 4.094, 19.483], [0.302, 5.336, 15.934], [4.687, 3.635, 15.317], [8.505, 3.044, 23.499], [2.523, 5.707, 12.284], [10.252, 5.434, 21.487], [8.516, 6.542, 19.858], [8.505, 1.601, 21.974], [5.031, 9.482, 18.705], [1.504, 3.041, 23.502], [3.247, 0.185, 21.488], [8.391, 9.201, 19.76], [3.255, 5.436, 21.488], [10.25, 0.185, 21.489], [10.226, 2.331, 15.603], [5.004, 8.292, 23.495], [6.752, 0.186, 21.488], [8.302, -0.118, 15.789], [4.84, 5.869, 16.39], [1.502, 0.233, 23.446], [6.756, 5.436, 21.484], [6.757, 2.714, 21.685], [3.253, 9.439, 23.072], [2.372, 9.781, 17.315], [1.555, 1.594, 16.046], [5.0, 1.339, 19.891], [0.565, 8.433, 14.201], [10.296, 0.112, 19.236], [2.147, 0.711, 11.858], [7.023, 4.192, 12.092], [6.587, 7.96, 14.351], [1.699, 9.197, 19.608], [5.029, 2.687, 18.473], [5.05, 9.094, 14.395], [3.626, 7.941, 10.862], [8.086, 2.959, 15.96], [5.186, 0.066, 16.776], [8.227, 7.33, 14.109], [3.685, 7.908, 14.133], [6.648, 4.54, 15.646], [1.341, 9.856, 14.892], [4.966, 8.74, 16.306], [8.517, 4.066, 19.455], [0.932, 7.253, 15.463], [9.186, 8.766, 14.841], [3.634, 7.146, 12.499]]}, "notes_on_the_results": {"known_limit": "Where our DFT code holds a lanthanide's 4f shell in the core, it uses pslibrary's PAW files with an added f projector. That projector was set by agreement with VASP, so a repeat in VASP isn't wholly independent. "}, "run_times": ["melt and quench of 2 cells with the learned potential PET-MAD, 64 runs (167 atoms): 2,082 to 5,155 s each on 4 vCPUs (AMD EPYC, Intel Xeon).", "r²SCAN relaxation in our DFT code, 128 runs (167 atoms): 120 to 1,335 s each on 16 vCPUs (AMD EPYC, Intel Xeon).", "HSE06 single point in our DFT code, 4 runs (167 atoms): 457 to 1,070 s each on 16 vCPUs (AMD EPYC, Intel Xeon)."]}